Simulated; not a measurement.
{"formula": "TlLuS2", "space_group": "R-3m", "property": "elastic stiffness", "method": {"name": "r²SCAN, from the stresses under strains of about 1% with the atoms relaxed, at 0 K", "program": "dft", "known_error": "In our tests of r²SCAN on semiconductors and insulators without moments, the bulk modulus was typically 6% from the measured one (167 crystals), and the shear modulus 4%, mostly too high (57)."}, "notes": ["The constants are the independent ones, in Voigt's notation, with x along a and y in the plane of a and b.", "The first three moduli are a polycrystal's, as Hill's means of Reuss's and Voigt's bounds, and they give the sound speeds and the Debye temperature. The hydrostatic bulk modulus is a single crystal's, in the limit of zero pressure. The minimum conductivity is Cahill's estimate of what vibrations alone would carry in the same solid fully disordered, at high temperature, and isn't the crystal's.", "An elastically stable crystal can still have unstable vibrations.", "The values leave out spin–orbit coupling.", "The remaining notes are on the crystal's structure and ground state.", "The gap in r²SCAN is typically 20 to 30% too narrow, by our tests.", "With spin–orbit coupling a gap in r²SCAN is usually too narrow, so it needn't be nearer the real one than the gap without."], "structure": {"cell": {"a": 3.924, "c": 22.548}, "sites": [["Tl", "3a", 0, 0, 0], ["Lu", "3b", 0, 0, 0.5], ["S", "6c", 0, 0, 0.2314]], "relaxed_in": "r²SCAN", "starting_structure": "a calculated one from the Materials Project"}, "values": {"bulk_modulus_GPa": 52.4, "shear_modulus_GPa": 30.9, "young_modulus_GPa": 77.5, "poisson_ratio": 0.25, "elastically_stable": true, "elastic_constants_GPa": {"C11": 98.9, "C12": 26.3, "C13": 31.3, "C33": 96.2, "C44": 28.7, "C14": 10.2}, "density_g_per_cm3": 7.35, "hydrostatic_bulk_modulus_GPa": 52.4, "bulk_modulus_bounds_GPa": [52.4, 52.4], "shear_modulus_bounds_GPa": [29.4, 32.4], "universal_anisotropy_index": 0.51, "bulk_over_shear_modulus": 1.7, "young_moduli_along_x_y_z_GPa": [80.5, 80.5, 80.5], "linear_compressibilities_along_x_y_z_per_TPa": [6.44, 6.44, 6.21], "longitudinal_sound_speed_km_per_s": 3.57, "transverse_sound_speed_km_per_s": 2.05, "mean_sound_speed_km_per_s": 2.28, "debye_temperature_K": 232, "minimum_lattice_thermal_conductivity_W_per_m_K": 0.5}, "ground_state": {"method": "r²SCAN", "program": "dft", "energy_above_hull_meV_per_atom": 0, "magnetic_order": "none"}, "run_times": {"this_property": ["r²SCAN relaxation in a fixed cell for the elastic constants, 5 runs (4 atoms, 242 k-points): from 9 s (1 step) to 20 s (3 steps) on 4 vCPUs (AMD EPYC), summing to 82 s."]}}